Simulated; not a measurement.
{"fragment": "SiH4", "formula": "SiH4", "covered_by": "Si*, 18 in the cell, or 15.6 a nm²", "face": "NiSi₂(111)", "about": "Part of a network of reactions for the thermal atomic layer deposition of NiSi2 on itself. The slab was cut from the crystal at rev-vdW-DF2's lattice (a = 5.437 Å), and is 10.9 Å thick, with its lowest 50% of atoms held and Si outermost. In rev-vdW-DF2 it had the lowest surface energy of 18 endings of 9 low-index faces that aren't polar, each in its smallest cell, at chemical potentials midway between those of the film's equilibria with its two neighbouring solids. In rev-vdW-DF2's tests of this slab with Cl, CO and an adatom, a finer k-mesh than the energies' moved an energy of adsorption by up to 0.02 eV (2.5%), a wider cell (where the site was the same) by 0.009 eV (1.1%), and more held layers by 0.01 eV (1.2%), where the percentages are of those energies' mean size.", "method": "Plane-wave PAW DFT in our DFT code. rev-vdW-DF2 made the structures and vibrations, from starts that learned potentials proposed, and r²SCAN+rVV10, optB88-vdW and RPBE are single points on those structures. optB88-vdW is close kin to rev-vdW-DF2, so their agreement shows little. RPBE has no dispersion, so it binds large fragments too weakly, to the slab and to each other. A star marks what is adsorbed. Energies are electronic, with no zero-point energy unless they say so. PET-MAD ran with D3 dispersion. The slab is Ni36Si72, with its lowest 54 atoms held, in a cell of 1.15 nm² by 32.5 Å, with a dipole correction. Its k-mesh is 2×2 shifted for structures and 3×3 shifted for energies, which are extrapolated from a Gaussian smearing of 0.2 eV. Each energy had a search for lower electronic states. rev-vdW-DF2's also tested for a magnet, and the other methods have spin only where it found one. In a bond or a structure the slab's atoms are marked (s) and the layer's (l), and z is from the slab's highest atom under the layer alone. Atoms count as bonded within 1.22 times the sum of their covalent radii plus 0.1 Å, and hollows of different stacking aren't told apart. Wavenumbers are with the slab held still, so by the reduced mass the stretch of a bond to one of its atoms is too low, by up to about half where that atom is much the lighter. The layer is held still too, so the stretch of a heavy atom's bond to one of its light atoms can be several times too low. The layer serves as the surface. Its atoms stay near their places in the lowest arrangement found in which all touch the slab, and none of the slab's moves by over about 1.8 Å. Each energy is taken against that layer alone. Whatever the equation names is added to the whole layer. Whether such a layer would form, or last at a process's temperature, isn't tested here.", "the_layer_alone_in_rev-vdW-DF2": {"copies_by_their_bonds": {"Si to 1 Ni and 3 Si": 9, "Si to 1 Si": 9}, "contacts_of_bonding_length_between_copies": {"Si–Si": 27}}, "known_errors": ["Against 9 binding energies of H, O and small molecules on Ru, Rh and Ir, derived from measurements, the mean absolute error was 0.33 eV (29% of the mean size) in rev-vdW-DF2, 0.49 (43%) in r²SCAN+rVV10, 0.33 (29%) in optB88-vdW and 0.29 (25%) in RPBE. In rev-vdW-DF2, all of them were too strong. RPBE's error is mostly that of NH₃ and two alkanes, which it binds too weakly or not at all. In rev-vdW-DF2, 7 differences between them of over 0.2 eV (0.61 on average) were 25% off, and 100% had the right sign. So rev-vdW-DF2 missed our pass mark (0.2 eV and 25%, with differences under 50% off and 85% right in sign). Trends between faces are barely tested. No measured case had a halogen, a precursor or a large ligand, or was on Mo or a compound.", "That check is of clean faces. Among spectators only two values were checked, water's binding among O on Ru and CO's barrier to burning among O on Rh (with 0.44 of a layer, against the measured 0.5), and the mean absolute error was 0.18 eV (20% of the mean size) in rev-vdW-DF2, 0.33 (37%) in r²SCAN+rVV10, 0.18 (21%) in optB88-vdW and 0.27 (30%) in RPBE. These are too few for a pass.", "A lower arrangement may exist. A fragment that is no step's reactant has seldom had such a start.", "Of 161 random states and tops on covered faces, a search twice as long from another seed found one lower by over 0.1 eV for 29 (18%), by 1.12 eV at most, and only a higher one for 25. It found one for 1 of the 2 that had none.", "In 14 random cases with no spin in the narrower cells, VASP's r²SCAN+rVV10 gave the saddles' heights over their two ends within 0.008 eV of this program's on average (1.0% of their mean size), and 0.04 eV at worst."], "search": "The learned potential PET-MAD relaxed 32 starts, and then 16 changes to the lowest. The starts brought the free molecule down onto the layer, so a lower form may lie behind a barrier. Another learned potential relaxed the lowest again, with more starts. DFT relaxed 5 of the proposed structures.", "reaction": "SiH4(g) → SiH4*", "its_energy_eV": {"covered": {"rev-vdW-DF2": -0.18, "r²SCAN+rVV10": -0.18, "optB88-vdW": -0.22, "RPBE": 0.11, "range": "0.33 eV, 191% of their mean size (0.04 eV without RPBE)", "signs": "differ, but only by RPBE's"}, "clean": {"rev-vdW-DF2": -0.21, "r²SCAN+rVV10": -0.2, "optB88-vdW": -0.26, "RPBE": 0.09}}, "rise_from_the_clean_face_eV": {"rev-vdW-DF2": 0.03, "r²SCAN+rVV10": 0.02, "optB88-vdW": 0.03, "RPBE": 0.02, "range": "0.01 eV, of values near zero (0.01 eV without RPBE)", "signs": "too near zero to tell"}, "in_rev-vdW-DF2": {"bonded": "no bond to the slab", "bonded_on_the_clean_face": "no bond to the slab", "bonds_to_the_slab_Å": "none, and the nearest contact is 3.40 Å", "own_bonds_Å": {"Si1–H2": 1.49, "Si1–H3": 1.49, "Si1–H4": 1.49, "Si1–H5": 1.49}, "bader_charge_e": -0.03, "bader_charges_e": {"Si1": 2.61, "H2": -0.66, "H3": -0.66, "H4": -0.65, "H5": -0.66}, "work_function_eV": {"the_layer_alone": 4.77, "with_it": 4.71}, "wavenumbers_cm-1": "32 36 58 74 124 148 865 876 880 936 939 2150 2160 2167 2173", "structure_Å": "Si1 0.00 0.00 6.05; H2 1.30 0.38 5.41; H3 -0.87 1.21 6.16; H4 0.25 -0.57 7.40; H5 -0.68 -1.02 5.20"}, "run_times": ["a search for a fragment's layers with the learned potential PET-MAD (129 atoms): 3,088 s on 16 vCPUs (AMD EPYC).", "anneals by molecular dynamics, and relaxations with a learned potential, and not DFT (126 atoms): 99 s on one shared H100.", "relaxations with a learned potential, and not DFT, 2 runs (126 to 131 atoms): 1 to 8 s each on one shared H100.", "rev-vdW-DF2 relaxation of a slab in our DFT code, 6 runs (126 to 131 atoms): 89 to 425 s each on 16 vCPUs (AMD EPYC, Intel Xeon).", "rev-vdW-DF2 single point on a slab in our DFT code, with a search for lower electronic states, 4 runs (126 to 131 atoms): 61 to 525 s each on 16 vCPUs (AMD EPYC, Intel Xeon).", "a search for a fragment's poses with the learned potential PET-MAD (131 atoms): 258 s on 16 vCPUs (AMD EPYC).", "r²SCAN+rVV10 single point on a slab in our DFT code, with a search for lower electronic states, 2 runs (126 to 131 atoms): 201 to 257 s each on 16 vCPUs (AMD EPYC).", "optB88-vdW single point on a slab in our DFT code, with a search for lower electronic states, 2 runs (126 to 131 atoms): 169 to 178 s each on 16 vCPUs (Intel Xeon).", "RPBE single point on a slab in our DFT code, with a search for lower electronic states, 2 runs (126 to 131 atoms): 45 to 49 s each on 16 vCPUs (AMD EPYC).", "rev-vdW-DF2 force constants of an adsorbate by finite differences in our DFT code (131 atoms): 667 s on 16 vCPUs (Intel Xeon)."]}